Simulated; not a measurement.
{"formula": "DyIr3B2", "space_group": "P6/mmm", "property": "Seebeck coefficient against doping and temperature", "of": {"carriers": "holes"}, "method": {"name": "Boltzmann equation at a constant relaxation time, on r²SCAN's bands with spin–orbit coupling", "program": "VASP 6.6.1 and BoltzTraP2 26.3.1", "known_error": "In our tests on six undoped semimetals at 300 K, it had the wrong sign in four, and missed the measured coefficients by 9 to 177 μV/K. In later tests with our DFT code on ScAs and WSi₂, whose bands overlap by over 1 eV, it had the right signs, and missed their small coefficients by up to 7 μV/K. Our only test on a doped crystal whose bands overlap by over 0.1 eV in r²SCAN was Cu₃SbSe₄, which is really a semiconductor, and there it missed measured coefficients by up to 340 μV/K."}, "notes": ["The bands are VASP's, with its own PAW files, since our DFT code can't give spin–orbit coupling with the PAW files that we made to hold 4f in the core. So their gap without the coupling can differ from the ground state's.", "Each mass is that of one parabolic band with as many holes and the same conductivity or Seebeck coefficient. Those are of the holes alone, and count the undoped crystal's own among them.", "The values without an axis are for grains of all orientations side by side.", "While one sign of carrier conducts, the coefficient depends on how the relaxation time changes with energy, and not on its length. The second set of values has scattering in proportion to the density of states, which in doped crystals missed measurements by more, nearly always falling short, and sometimes had the wrong sign. Among undoped semimetals it had the measured sign in CoSi, NbP, NbAs, TaAs and ScAs, but on r²SCAN's bands not in Fe₂VAl.", "Doping only moves the Fermi level in the static crystal's bands, which is crude at 10²¹ per cm³. Phonon drag and polarons are left out, and whether the crystal can be so doped or so heated isn't calculated.", "The remaining notes are on the crystal's structure and ground state.", "Dy is calculated as trivalent, with its 4f electrons held in the core, so their moment and levels are left out. Its PAW file is pslibrary's, regenerated with an added f projector that was set by agreement with VASP.", "The ground state's values with spin–orbit coupling are our DFT code's without it, plus the changes that VASP finds in r²SCAN, since our DFT code can't add it with our PAW files that hold 4f electrons in the core."], "caution": "Some of these results are doubtful; see the notes after them.", "structure": {"cell": {"a": 5.44, "c": 3.119}, "sites": [["Dy", "1a", 0, 0, 0], ["Ir", "3g", 0.5, 0, 0.5], ["B", "2c", "1/3", "2/3", 0]], "relaxed_in": "r²SCAN", "starting_structure": "a calculated one from the Materials Project"}, "values": {"net_doping_per_cm3": [1e+18, 1e+19, 1e+20, 1e+21], "seebeck_coefficient_microvolt_per_K": {"300 K": [-11, -11, -11, -9], "600 K": [-21, -21, -21, -20], "900 K": [-28, -28, -28, -28]}, "seebeck_coefficient_with_scattering_by_density_of_states_microvolt_per_K": {"300 K": [-9, -9, -9, -11], "600 K": [-15, -15, -15, -13], "900 K": [-22, -22, -22, -21]}, "seebeck_coefficient_by_axis_microvolt_per_K": {"a": {"300 K": [-2, -2, -2, -5], "600 K": [-7, -7, -7, -10], "900 K": [-15, -15, -15, -18]}, "c": {"300 K": [-16, -16, -16, -12], "600 K": [-28, -28, -28, -26], "900 K": [-35, -35, -35, -34]}}, "conductivity_over_relaxation_time_1e18_per_ohm_m_s": {"300 K": [350, 350, 350, 330], "600 K": [360, 360, 360, 340], "900 K": [360, 360, 360, 340]}, "conductivity_over_relaxation_time_by_axis_1e18_per_ohm_m_s": {"a": {"300 K": [190, 190, 190, 190], "600 K": [190, 190, 190, 190], "900 K": [190, 190, 190, 180]}, "c": {"300 K": [670, 670, 670, 620], "600 K": [700, 700, 690, 640], "900 K": [710, 710, 710, 660]}}, "undoped_seebeck_coefficient_microvolt_per_K": {"300 K": -11, "600 K": -21, "900 K": -28}, "undoped_seebeck_coefficient_with_scattering_by_density_of_states_microvolt_per_K": {"300 K": -9, "600 K": -15, "900 K": -22}, "undoped_seebeck_coefficient_by_axis_microvolt_per_K": {"a": {"300 K": -2, "600 K": -7, "900 K": -15}, "c": {"300 K": -16, "600 K": -28, "900 K": -35}}, "undoped_conductivity_over_relaxation_time_1e18_per_ohm_m_s": {"300 K": 350, "600 K": 360, "900 K": 360}, "undoped_conductivity_over_relaxation_time_by_axis_1e18_per_ohm_m_s": {"a": {"300 K": 190, "600 K": 190, "900 K": 190}, "c": {"300 K": 670, "600 K": 700, "900 K": 710}}, "undoped_carriers_of_each_sign_per_cm3": {"300 K": 2.5e+21, "600 K": 2.7e+21, "900 K": 2.8e+21}, "fermi_level_below_the_valence_band_top_eV": {"300 K": [0.7, 0.7, 0.71, 0.75], "600 K": [0.7, 0.7, 0.71, 0.75], "900 K": [0.71, 0.71, 0.71, 0.75]}, "conductivity_mass_in_electron_masses": {"300 K": [0.37, 0.37, 0.38, 0.42], "600 K": [0.4, 0.4, 0.4, 0.44], "900 K": [0.43, 0.43, 0.44, 0.48]}, "seebeck_mass_in_electron_masses": {"300 K": [0.68, 0.68, 0.68, 0.62], "600 K": [0.64, 0.64, 0.63, 0.56], "900 K": [0.59, 0.59, 0.58, 0.52]}, "overlap_of_these_bands_eV": 1.43}, "ground_state": {"method": "r²SCAN", "program": "our DFT code", "energy_above_hull_meV_per_atom": 5, "magnetic_order_without_4f_moments": "none"}, "repeats": [{"of": "Boltzmann transport at a constant relaxation time", "report": ["It gave no result. No second program here can calculate this crystal's bands in r²SCAN with spin–orbit coupling."]}], "notes_on_the_results": {"notes": ["The undoped crystal's own electrons and holes change the coefficient by 10 μV/K or more up to 10²¹ per cm³ at 300 K, up to 10²¹ at 600 K and up to 10²¹ at 900 K, and the second set's often at heavier doping and lower temperature too. Those values, of which some even have their sign reversed, hang on the overlap, and on giving electrons and holes the same relaxation time. r²SCAN can close a real gap. In our DFT code and without spin–orbit coupling, HSE06 gives these bands no gap.", "The bands have an overlap of 1.43 eV, against an overlap of 1.34 eV without spin–orbit coupling. A narrow gap or an overlap can change much with the method, and these results with it. The 4f electrons of Dy are held in the core. That leaves out their moments, which would scatter the carriers, and their levels, which may lie in the gap and trap them.", "Within 0.3 eV of their top, the valence bands have maxima at a point near k = (0.5, 0, 0.31) (6 valleys). Here k is in the reciprocal axes of the conventional cell. Valleys with a barrier of under 15 meV between them count as one.", "BoltzTraP2 interpolated the bands from 799 k-points that symmetry leaves distinct, and misses further points in and around the overlap by about 7 meV.", "If the real crystal has a gap, even HSE06 may leave it too narrow or closed, since the structure was relaxed without one, which can move the bonds that set it.", "The undoped values hang on the overlap, and the coefficient above all on the assumption that electrons and holes have the same relaxation time.", "No doping that was calculated gives the coefficient the carriers' own sign, so they have no power factor."]}, "run_times": {"this_property": ["VASP, r²SCAN single point, 2 runs (6 atoms): 31 s (96 k-points, light settings) and 93 s (832 k-points) on 4 vCPUs (AMD EPYC).", "VASP, r²SCAN single point with band energies (6 atoms, 637 k-points, bands at 144 k-points): 2.9 min on 4 vCPUs (AMD EPYC).", "VASP, r²SCAN+SOC single point with band energies, 4 runs (6 atoms, 832 k-points): from 7.0 min (bands at 56 k-points) to 22 min (bands at 254 k-points) on 16 vCPUs, summing to 61 min.", "BoltzTraP2, band interpolation and Boltzmann transport (6 atoms, 10 bands, 799 irreducible k-points): 61 s on 4 vCPUs (AMD EPYC).", "BoltzTraP2, band interpolation and search for valleys (6 atoms, 10 bands, 799 irreducible k-points): 47 s on 4 vCPUs (AMD EPYC).", "Together these used 17 vCPU-hours."]}}